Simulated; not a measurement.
{"formula": "K2Li2HfS4", "space_group": "C2/m", "property": "relaxed structure and formation energy", "method": {"name": "r²SCAN", "program": "dft", "known_error": "On compounds other than oxides and halides in our tests, it missed measured formation enthalpies by 0.06 eV per atom and volumes by 1.6% on average. Its competing phases and elements may have used any of our builds. Put on one zero, their energies agreed within 0.13 meV per atom in nine of ten, but about one magnetic run in fifty ended in another state."}, "notes": ["A learned potential took the relaxation's first steps, and DFT finished it. No distortion of lower symmetry was looked for, except any that an order of spins or orbitals brings, so the crystal may be unstable against one.", "The values with spin–orbit coupling rest on a further run, with no atom moved. All the others leave it out.", "The hull is built from a list of measured and predicted phases of these elements, in the same method. Most of those were relaxed by a learned potential and then loosely by DFT, which in a few left the potential's cell as it was.", "In our tests the cohesive energies of 22 transition metals missed by 0.4 eV per atom on average, and a compound carries its elements' errors in proportion.", "A label such as S1 counts that element's sites, in the structure's order.", "The formation energy is relative to bcc K, bcc Li, hcp Hf and orthorhombic S₈.", "Our list of phases has no other structure of this formula, so none was compared.", "The gap in r²SCAN is typically 20 to 30% too narrow, by our tests."], "values": {"formation_energy_eV_per_atom": -1.66, "energy_above_hull_meV_per_atom": 0, "cohesive_energy_eV_per_atom": 4.22, "band_gap_eV": 1.84, "gap_is_direct": true, "least_direct_gap_eV": 1.84, "density_g_per_cm3": 3.45, "volume_Å3_per_atom": 21.34, "magnetic_order": "none", "formation_energy_with_spin_orbit_eV_per_atom": -1.659, "band_gap_with_spin_orbit_eV": 1.84, "least_direct_gap_with_spin_orbit_eV": 1.84, "dimensions_of_bonding": 3, "is_polar": false, "nearest_neighbours_Å": {"Li–S": 2.34, "Hf–S": 2.56, "K–S": 3.23}, "neighbours": {"K": "7 S at 3.23 to 3.36 Å", "Li": "4 S (2 at 2.34, 1 at 2.35 and 1 at 2.48 Å) [LiS₄ tetrahedron, angles 103 to 117°]", "Hf": "6 S (2 at 2.56 and 4 at 2.61 Å) [HfS₆ octahedron, angles 84 to 96°]", "S1": "3 Li (2 at 2.34 and 1 at 2.48 Å), 1 Hf at 2.56 Å and 3 K (1 at 3.23 and 2 at 3.24 Å)", "S2": "1 Li at 2.35 Å, 2 Hf at 2.61 Å and 4 K (2 at 3.30 and 2 at 3.36 Å)"}, "shortest_distances_of_other_pairs_Å": {"Li–Li": 2.72, "Li–Hf": 3.27, "K–Li": 3.48, "K–K": 3.74, "Hf–Hf": 3.86, "K–Hf": 3.92}, "lowest_mixture_of_other_formulas": [{"formula": "K3LiHf2S6", "space_group": "C2/m", "share_of_atoms": 0.533, "formation_energy_eV_per_atom": -1.744, "structure_is_from": "Alexandria"}, {"formula": "Li2S", "space_group": "Fm-3m", "share_of_atoms": 0.267, "formation_energy_eV_per_atom": -1.511, "structure_is_from": "the Materials Project"}, {"formula": "K4HfS4", "space_group": "P-1", "share_of_atoms": 0.2, "formation_energy_eV_per_atom": -1.624, "structure_is_by_analogy": true}], "energy_above_that_mixture_meV_per_atom": -3}, "structure": {"cell": {"a": 14.331, "b": 3.862, "c": 7.394, "beta": 110.15}, "sites": [["K", "4i", 0.1378, 0, 0.5599], ["Li", "4i", 0.319, 0, 0.0161], ["Hf", "2a", 0, 0, 0], ["S", "4i", 0.189, 0, 0.1679], ["S", "4i", 0.4855, 0, 0.2253]], "relaxed_in": "r²SCAN", "before_relaxation": {"source": "a calculated one from the Alexandria database", "space_group": "C2/m", "cell": {"a": 14.412, "b": 3.88, "c": 7.449, "beta": 110.09}, "sites": [["K", "4i", 0.1384, 0, 0.5601], ["Li", "4i", 0.3195, 0, 0.0172], ["Hf", "2a", 0, 0, 0], ["S", "4i", 0.1886, 0, 0.1674], ["S", "4i", 0.486, 0, 0.2243]]}}, "notes_on_the_results": {"notes": ["Through its 4 S, Li shares edges with 2 Li and 2 Hf, and corners with 2 Li (Li–S–Li 111°) and 1 Hf. Through its 6 S, Hf shares edges with 4 Li and 2 Hf, and corners with 2 Li. That count leaves out K.", "The relaxed crystal is itself among the listed phases, one from Alexandria.", "No moments survive from a start with parallel spins.", "The band gap is direct, at Γ. The conduction bands are as low at the zone-boundary point k = (1, 0, 0), to within 0.01 eV. Here k is in the reciprocal axes of the conventional cell."]}, "run_times": {"relaxation_and_ground_state": ["The learned potential PET-MAD, first guess at the structure, which DFT may not use (9 atoms): 12 s on 4 vCPUs (Intel Xeon).", "r²SCAN single point, 3 runs (9 atoms): from 7 s (36 k-points) to 23 s (200 k-points) on 4 vCPUs (Intel Xeon), summing to 39 s.", "r²SCAN relaxation (9 atoms, 60 k-points, 5 steps): 11 s on 4 vCPUs (Intel Xeon).", "r²SCAN single point with band energies, 3 runs (9 atoms, 60 k-points): from 6 s (bands at 11 k-points) to 14 s (bands at 86 k-points) on 4 vCPUs, summing to 29 s.", "r²SCAN+SOC single point with band energies (9 atoms, 36 k-points, bands at 10 k-points): 8 s on 16 vCPUs (AMD EPYC).", "Together these used 8.2 vCPU-minutes."]}}